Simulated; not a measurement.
{"formula": "RuZn2Si", "space_group": "P6_3/mmc", "property": "Bader charges", "method": {"name": "r²SCAN, with Bader's analysis of the density", "program": "our DFT code", "known_error": "In our tests on over 100 crystals, our DFT code's and VASP's mean charges of an element differed by 0.01 e in the median, and by about 0.3 e at most, in perchlorates, where our DFT code's match a calculation with all the electrons."}, "notes": ["A Bader charge is not an oxidation state: in a salt it's usually smaller, and in an alloy it also counts how the atoms share the space.", "Our own script averages the atoms' charges, and gives any maximum of the density on a bond between two like atoms of a non-metal or metalloid to those atoms.", "Electrons between the atoms, as in an electride, count as an atom's unless the density has a maximum there."], "values": {"mean_charges_e": {"Ru": -1.53, "Zn": 0.31, "Si": 0.9}, "mean_basin_volumes_Å3": {"Ru": 19.9, "Zn": 13.1, "Si": 12.4}}, "structure": {"cell": {"a": 3.98, "c": 8.512}, "sites": [["Ru", "2c", "1/3", "2/3", 0.25], ["Zn", "4f", "1/3", "2/3", 0.5656], ["Si", "2b", 0, 0, 0.25]], "relaxed_in": "r²SCAN", "starting_structure": "a calculated one from the Alexandria database"}, "ground_state": {"method": "r²SCAN", "program": "our DFT code", "energy_above_hull_meV_per_atom": 89, "magnetic_order": "none"}, "run_times": {"this_property": ["Our DFT code, r²SCAN single point with Bader charges (8 atoms, 882 k-points): 30 s on 4 vCPUs (Intel Xeon)."]}}